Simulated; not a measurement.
{"formula": "La2IrPtZn4", "space_group": "Amm2", "property": "plasma frequency and Fermi velocity", "method": {"name": "r²SCAN", "program": "The DFT code and BoltzTraP2 26.3.1", "known_error": "In our tests on 28 metals, its plasma frequencies missed the measured ones by 13% in the median and were mostly too high, most of all in the magnets Fe and FeSn, at 1.7 and 2.6 times the measured."}, "notes": ["BoltzTraP2 interpolated the bands from 571 irreducible k-points. The sums over the Fermi surface are at 300 K, without spin–orbit coupling. The plasma frequency is Drude's, unscreened. All electrons are taken to have one mean free path λ, which isn't calculated. Correlations that make electrons heavier are left out."], "structure": {"cell": {"a": 7.673, "b": 4.141, "c": 10.077}, "sites": [["La", "2a", 0, 0, 0], ["La", "2b", 0.5, 0, 0.1311], ["Ir", "2a", 0, 0, 0.2764], ["Pt", "2b", 0.5, 0, 0.8497], ["Zn", "4c", 0.1956, 0, 0.7185], ["Zn", "4c", 0.2982, 0, 0.4091]], "relaxed_in": "r²SCAN", "starting_structure": "a calculated one from the Open Quantum Materials Database"}, "values": {"plasma_frequency_eV": 3.87, "rms_fermi_velocity_1e5_m_per_s": 5.06, "resistivity_times_mean_free_path_1e-16_ohm_m2": 17.6, "lowest_plasma_frequency_eV": 3.08, "highest_plasma_frequency_eV": 4.76, "resistivity_times_mean_free_path_along_best_axis_1e-16_ohm_m2": 11.8, "resistivity_times_mean_free_path_along_worst_axis_1e-16_ohm_m2": 26.9}, "ground_state": {"method": "r²SCAN", "program": "dft", "energy_above_hull_meV_per_atom": 15, "magnetic_order": "none"}, "notes_on_the_results": {"notes": ["The plasma frequency is 4.76 eV along b, 3.58 along a and 3.08 along c, with a root mean square of 3.87. On their own k-mesh, these sums have 0.45 states per eV and atom at the Fermi level.", "The resistivity times λ is 11.8 × 10⁻¹⁶ Ω m² along b, 20.7 along a and 26.9 along c, with a harmonic mean of 17.6."]}, "run_times": {"this_property": ["r²SCAN single point with band energies (8 atoms, 288 k-points, bands at 90 k-points): 34 s on 4 vCPUs (AMD EPYC).", "r²SCAN single point with band energies, 4 runs (8 atoms, 288 k-points): from 17 s (bands at 248 k-points) to 21 s (bands at 320 k-points) on 16 vCPUs (AMD EPYC), summing to 76 s.", "BoltzTraP2, band interpolation and Boltzmann transport, 3 runs (8 atoms, 5 bands): from 5 s (90 irreducible k-points) to 5 s (571 irreducible k-points) on 4 vCPUs (AMD EPYC), summing to 15 s.", "Together these used 24 vCPU-minutes."]}}